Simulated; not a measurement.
{"material": "HgI₂ on WSi₂N₄", "family": "stacked monolayers of unlike semiconductors", "design": {"first": "WSi2N4", "second": "HgI2"}, "what": "The band offsets of one monolayer on another. The barrier for an electron is the second sheet's conduction edge less the first's, and for a hole the first's valence edge less the second's. Where a sheet's two faces are of different elements, the one named last faces the other sheet. A polar sheet's free structure may be given either way up. No sheet's stability was tested. Structures are Cartesian, in Å.", "method": "Each free sheet is relaxed in r²SCAN+rVV10 within its structure type, after a rough relaxation in PBEsol. Its band edges against the vacuum are HSE06's, with r²SCAN's shift by spin–orbit coupling. A slightly strained common cell, relaxed in r²SCAN+rVV10, adds the dipole that joining makes. It stands for a twisted or incommensurate stack, on which the spacing and binding depend. The sheets' mixing of states and screening of each other are left out, as are excitons, and an alloy is one ordered cell. All is in VASP, without spin polarisation.", "check_against_measurements": {"summary": "No barrier for electrons was scored against a measurement in this family. Five between dichalcogenides of Mo, W or Pt were missed by 0.07 eV on average (Baranowski 2017, Li 2021, Catanzaro 2023, Zhao 2024, Zhang 2025). The one that was found for another sheet, from MoS₂ into BN, is converted from two measurements for holes that disagree (Xing 2020, Huberich 2026), and the calculation is 1.3 eV under their mean. The barrier for holes failed its check, mostly through doubtful measurements that it missed by up to 2.8 eV, as from WSe₂ into SnS₂ (Zribi 2019). It was 0.4 to 0.5 eV too small into BN from three dichalcogenides (Ulstrup 2019, Sushko 2020, Magorrian 2022), and 0.4 too large from MoSe₂ into PbI₂ (Xiao 2020). From WS₂ into GaS it is 0.97 eV, against 0.58 for stoichiometric GaS and 0.92 for a sulphur-poor film (Lu 2021). The least change below is a guess from those misses. No binding energy was checked.", "properties": {"barrier for electrons": {"bar": "unchecked", "least_change_taken_as_resolved": "0.6 eV"}}, "failed": {"barrier for holes": "an error in a change of 1.12 eV, against a bar of 0.35 and 1.07 for predicting no change, mostly through three doubtful measurements among nine"}}, "first": {"name": "WSi2N4", "formula": "WSi2N4", "structure_type": "seven planes, like MoSi₂N₄", "edges_against_the_facing_vacuum_eV": {"r2SCAN": {"valence": -5.199, "conduction": -2.913}, "HSE06": {"valence": -5.583, "conduction": -2.824}, "HSE06_with_spin_orbit_shift": {"valence": -5.598, "conduction": -2.868}}, "edges_in_this_cell's_zone": ["Γ", "K"], "gap_eV": 2.73, "least_direct_gap_eV": 2.76, "vacuum_rise_from_far_to_facing_side_eV": 0.0, "before_relaxing": {"symbols": ["N", "Si", "N", "W", "N", "Si", "N"], "cell": [[2.9484, 0.0, 0.0], [-1.4742, 2.553389, 0.0], [0.0, 0.0, 21.318539]], "positions": [[1.4742, 0.85113, 7.0], [0.0, 1.70226, 7.643982], [0.0, 1.70226, 9.463982], [0.0, 0.0, 10.659269], [0.0, 1.70226, 11.854557], [0.0, 1.70226, 13.674557], [1.4742, 0.85113, 14.318539]]}, "relaxed": {"symbols": ["N", "Si", "N", "W", "N", "Si", "N"], "cell": [[2.895136, 0.0, 0.0], [-1.447568, 2.507261, 0.0], [0.0, 0.0, 20.969224]], "positions": [[1.447568, 0.835754, 7.0], [0.0, 1.671507, 7.492922], [0.0, 1.671507, 9.227917], [0.0, -0.0, 10.484612], [0.0, 1.671507, 11.741307], [0.0, 1.671507, 13.476302], [1.447568, 0.835754, 13.969224]]}}, "second": {"name": "HgI2", "formula": "HgI2", "structure_type": "tetrahedra that share corners, as in red HgI₂", "edges_against_the_facing_vacuum_eV": {"r2SCAN": {"valence": -6.409, "conduction": -4.161}, "HSE06": {"valence": -6.797, "conduction": -3.962}, "HSE06_with_spin_orbit_shift": {"valence": -6.471, "conduction": -3.911}}, "edges_in_this_cell's_zone": ["0.04 Å⁻¹ from Γ", "0.04 Å⁻¹ from Γ"], "gap_eV": 2.56, "least_direct_gap_eV": 2.56, "vacuum_rise_from_far_to_facing_side_eV": -0.0, "before_relaxing": {"symbols": ["Hg", "I", "I"], "cell": [[4.357, 0.0, 0.0], [0.0, 4.357, 0.0], [0.0, 0.0, 17.43608]], "positions": [[0.0, 0.0, 8.71804], [2.1785, 0.0, 7.0], [0.0, 2.1785, 10.43608]]}, "relaxed": {"symbols": ["Hg", "I", "I"], "cell": [[4.359202, 0.0, 0.0], [0.0, 4.359202, 0.0], [0.0, 0.0, 17.593845]], "positions": [[0.0, 0.0, 8.796923], [2.179601, 0.0, 7.0], [0.0, 2.179601, 10.593845]]}}, "alignment": "type II, with electrons in HgI₂ and holes in WSi₂N₄, 1.78 eV apart", "barriers_from_first_into_second_eV": {"electron": -0.953, "hole": 0.783}, "stack": {"principal_strains": [[0.0218, 0.0019], [-0.0019, -0.0205]], "spacing_A": 3.494, "rigid_binding_meV_per_A2": 12.29, "rise_of_second_sheet_by_the_dipole_eV": 0.09, "before_relaxing": {"symbols": ["N", "Si", "N", "W", "N", "Si", "N", "N", "Si", "N", "W", "N", "Si", "N", "N", "Si", "N", "W", "N", "Si", "N", "N", "Si", "N", "W", "N", "Si", "N", "N", "Si", "N", "W", "N", "Si", "N", "N", "Si", "N", "W", "N", "Si", "N", "N", "Si", "N", "W", "N", "Si", "N", "N", "Si", "N", "W", "N", "Si", "N", "N", "Si", "N", "W", "N", "Si", "N", "N", "Si", "N", "W", "N", "Si", "N", "N", "Si", "N", "W", "N", "Si", "N", "N", "Si", "N", "W", "N", "Si", "N", "N", "Si", "N", "W", "N", "Si", "N", "N", "Si", "N", "W", "N", "Si", "N", "N", "Si", "N", "W", "N", "Si", "N", "Hg", "I", "I", "Hg", "I", "I", "Hg", "I", "I", "Hg", "I", "I", "Hg", "I", "I", "Hg", "I", "I"], "cell": [[8.701922, 0.0, 0.0], [-4.350961, 12.809815, 0.0], [0.0, 0.0, 27.893069]], "positions": [[1.45032, 9.393864, 7.0], [2.900641, 8.539877, 7.492922], [2.900641, 8.539877, 9.227917], [2.900641, 10.247852, 10.484612], [2.900641, 8.539877, 11.741307], [2.900641, 8.539877, 13.476302], [1.45032, 9.393864, 13.969224], [2.900641, 6.831901, 7.0], [4.350961, 5.977914, 7.492922], [4.350961, 5.977914, 9.227917], [4.350961, 7.685889, 10.484612], [4.350961, 5.977914, 11.741307], [4.350961, 5.977914, 13.476302], [2.900641, 6.831901, 13.969224], [4.350961, 4.269938, 7.0], [5.801281, 3.415951, 7.492922], [5.801281, 3.415951, 9.227917], [5.801281, 5.123926, 10.484612], [5.801281, 3.415951, 11.741307], [5.801281, 3.415951, 13.476302], [4.350961, 4.269938, 13.969224], [5.801281, 1.707975, 7.0], [7.251601, 0.853988, 7.492922], [7.251601, 0.853988, 9.227917], [7.251601, 2.561963, 10.484612], [7.251601, 0.853988, 11.741307], [7.251601, 0.853988, 13.476302], [5.801281, 1.707975, 13.969224], [-1.45032, 9.393864, 7.0], [-0.0, 8.539877, 7.492922], [-0.0, 8.539877, 9.227917], [-0.0, 10.247852, 10.484612], [-0.0, 8.539877, 11.741307], [-0.0, 8.539877, 13.476302], [-1.45032, 9.393864, 13.969224], [-0.0, 6.831901, 7.0], [1.45032, 5.977914, 7.492922], [1.45032, 5.977914, 9.227917], [1.45032, 7.685889, 10.484612], [1.45032, 5.977914, 11.741307], [1.45032, 5.977914, 13.476302], [-0.0, 6.831901, 13.969224], [1.45032, 4.269938, 7.0], [2.900641, 3.415951, 7.492922], [2.900641, 3.415951, 9.227917], [2.900641, 5.123926, 10.484612], [2.900641, 3.415951, 11.741307], [2.900641, 3.415951, 13.476302], [1.45032, 4.269938, 13.969224], [2.900641, 1.707975, 7.0], [4.350961, 0.853988, 7.492922], [4.350961, 0.853988, 9.227917], [4.350961, 2.561963, 10.484612], [4.350961, 0.853988, 11.741307], [4.350961, 0.853988, 13.476302], [2.900641, 1.707975, 13.969224], [0.0, 11.955827, 7.0], [1.45032, 11.10184, 7.492922], [1.45032, 11.10184, 9.227917], [5.801281, 0.0, 10.484612], [1.45032, 11.10184, 11.741307], [1.45032, 11.10184, 13.476302], [0.0, 11.955827, 13.969224], [4.350961, 9.393864, 7.0], [-2.900641, 8.539877, 7.492922], [-2.900641, 8.539877, 9.227917], [-2.900641, 10.247852, 10.484612], [-2.900641, 8.539877, 11.741307], [-2.900641, 8.539877, 13.476302], [4.350961, 9.393864, 13.969224], [5.801281, 6.831901, 7.0], [-1.45032, 5.977914, 7.492922], [-1.45032, 5.977914, 9.227917], [-1.45032, 7.685889, 10.484612], [-1.45032, 5.977914, 11.741307], [-1.45032, 5.977914, 13.476302], [5.801281, 6.831901, 13.969224], [-1.45032, 4.269938, 7.0], [-0.0, 3.415951, 7.492922], [-0.0, 3.415951, 9.227917], [-0.0, 5.123926, 10.484612], [-0.0, 3.415951, 11.741307], [-0.0, 3.415951, 13.476302], [-1.45032, 4.269938, 13.969224], [0.0, 1.707975, 7.0], [1.45032, 0.853988, 7.492922], [1.45032, 0.853988, 9.227917], [1.45032, 2.561963, 10.484612], [1.45032, 0.853988, 11.741307], [1.45032, 0.853988, 13.476302], [0.0, 1.707975, 13.969224], [-2.900641, 11.955827, 7.0], [-1.45032, 11.10184, 7.492922], [-1.45032, 11.10184, 9.227917], [2.900641, 0.0, 10.484612], [-1.45032, 11.10184, 11.741307], [-1.45032, 11.10184, 13.476302], [-2.900641, 11.955827, 13.969224], [2.900641, 11.955827, 7.0], [4.350961, 11.10184, 7.492922], [4.350961, 11.10184, 9.227917], [0.0, 0.0, 10.484612], [4.350961, 11.10184, 11.741307], [4.350961, 11.10184, 13.476302], [2.900641, 11.955827, 13.969224], [4.660961, 8.709877, 19.096146], [2.48548, 8.709877, 20.893069], [4.660961, 6.574908, 17.299224], [4.660961, 4.439938, 19.096146], [2.48548, 4.439938, 20.893069], [4.660961, 2.304969, 17.299224], [4.660961, 0.17, 19.096146], [2.48548, 0.17, 20.893069], [0.31, 10.844846, 17.299224], [0.31, 8.709877, 19.096146], [-1.86548, 8.709877, 20.893069], [0.31, 6.574908, 17.299224], [0.31, 4.439938, 19.096146], [6.836441, 4.439938, 20.893069], [0.31, 2.304969, 17.299224], [0.31, 0.17, 19.096146], [6.836441, 0.17, 20.893069], [4.660961, 10.844846, 17.299224]]}, "relaxed": {"symbols": ["N", "Si", "N", "W", "N", "Si", "N", "N", "Si", "N", "W", "N", "Si", "N", "N", "Si", "N", "W", "N", "Si", "N", "N", "Si", "N", "W", "N", "Si", "N", "N", "Si", "N", "W", "N", "Si", "N", "N", "Si", "N", "W", "N", "Si", "N", "N", "Si", "N", "W", "N", "Si", "N", "N", "Si", "N", "W", "N", "Si", "N", "N", "Si", "N", "W", "N", "Si", "N", "N", "Si", "N", "W", "N", "Si", "N", "N", "Si", "N", "W", "N", "Si", "N", "N", "Si", "N", "W", "N", "Si", "N", "N", "Si", "N", "W", "N", "Si", "N", "N", "Si", "N", "W", "N", "Si", "N", "N", "Si", "N", "W", "N", "Si", "N", "Hg", "I", "I", "Hg", "I", "I", "Hg", "I", "I", "Hg", "I", "I", "Hg", "I", "I", "Hg", "I", "I"], "cell": [[8.701922, 0.0, 0.0], [-4.350961, 12.809815, 0.0], [0.0, 0.0, 28.057802]], "positions": [[1.449466, 9.402717, 7.000666], [2.90007, 8.540248, 7.481727], [2.900114, 8.534646, 9.219851], [2.900741, 10.2389, 10.467629], [2.89995, 8.534651, 11.716057], [2.89983, 8.539778, 13.454306], [1.44952, 9.402226, 13.935577], [2.900534, 6.84078, 7.000441], [4.350982, 5.978279, 7.481442], [4.351297, 5.97303, 9.21955], [4.350505, 7.676816, 10.467752], [4.351112, 5.972237, 11.715198], [4.350804, 5.978559, 13.45314], [2.900113, 6.841005, 13.931672], [4.35245, 4.278796, 7.000049], [5.802828, 3.4162, 7.480744], [5.801709, 3.411209, 9.219233], [5.8017, 5.115074, 10.467093], [5.802031, 3.411762, 11.715925], [5.803377, 3.416649, 13.454652], [4.352419, 4.279351, 13.936267], [5.801655, 1.716695, 7.000271], [7.251699, 0.85428, 7.480772], [7.251741, 0.849287, 9.218901], [7.251781, 2.553357, 10.467247], [7.251031, 0.848162, 11.71322], [7.250818, 0.853221, 13.450386], [5.802072, 1.715776, 13.928585], [-1.451185, 9.402721, 7.000459], [-0.000588, 8.540245, 7.481676], [-0.000563, 8.534749, 9.219707], [0.000108, 10.239261, 10.467269], [-0.000601, 8.536038, 11.71447], [-0.000656, 8.541613, 13.451384], [-1.450496, 9.402933, 13.937016], [-9.9e-05, 6.840755, 7.000375], [1.450346, 5.978264, 7.481382], [1.450825, 5.972987, 9.219397], [1.449931, 7.676745, 10.467492], [1.451349, 5.971697, 11.714547], [1.451157, 5.978118, 13.452228], [-0.000326, 6.841917, 13.921539], [1.451807, 4.278781, 7.000205], [2.902219, 3.416188, 7.480741], [2.901072, 3.411199, 9.219251], [2.901267, 5.114967, 10.467254], [2.90105, 3.411483, 11.716805], [2.901614, 3.416468, 13.456149], [1.450671, 4.279372, 13.936972], [2.901043, 1.716712, 7.00011], [4.351022, 0.854295, 7.48093], [4.351096, 0.849473, 9.21899], [4.35114, 2.553696, 10.467455], [4.350435, 0.849594, 11.713495], [4.350414, 0.855226, 13.450398], [2.900354, 1.716231, 13.93256], [-0.00125, 11.9646, 7.000474], [1.449051, 11.102284, 7.481519], [1.450058, 11.096479, 9.21978], [1.450088, 12.801139, 10.46643], [1.450488, 11.096586, 11.716095], [1.44948, 11.102548, 13.454844], [-0.001304, 11.967067, 13.930015], [4.35009, 9.402715, 7.000405], [5.80069, 8.540255, 7.481679], [5.8007, 8.534728, 9.219738], [-2.900526, 10.239022, 10.467465], [5.801312, 8.535314, 11.715434], [-2.899897, 8.540477, 13.453017], [4.350709, 9.401348, 13.933544], [5.801162, 6.840779, 7.000469], [-1.450296, 5.978238, 7.481235], [-1.45001, 5.972924, 9.219233], [-1.450784, 7.676716, 10.467299], [-1.450211, 5.971352, 11.714138], [-1.450467, 5.977826, 13.451668], [5.802233, 6.841321, 13.927197], [-1.448826, 4.278761, 7.0], [0.001528, 3.416143, 7.480709], [0.000409, 3.411156, 9.219162], [0.000737, 5.115092, 10.466795], [0.000435, 3.4121, 11.715117], [0.001036, 3.41686, 13.453017], [-1.448753, 4.279322, 13.937556], [0.000385, 1.716698, 7.000025], [1.450378, 0.854319, 7.480797], [1.45051, 0.849399, 9.218898], [1.45064, 2.553524, 10.467324], [1.450807, 0.848809, 11.713354], [1.451067, 0.85413, 13.450451], [-0.00016, 1.71519, 13.923397], [-2.901904, 11.964584, 7.000652], [-1.451594, 11.102259, 7.481494], [-1.450722, 11.096484, 9.219706], [-1.450434, 12.801118, 10.46641], [-1.45068, 11.09648, 11.715965], [-1.452084, 11.10261, 13.454874], [-2.901805, 11.966216, 13.933006], [2.899393, 11.964587, 7.000472], [4.349641, 11.102258, 7.481544], [4.350515, 11.096428, 9.219781], [4.350828, 12.801153, 10.466475], [4.350545, 11.096871, 11.716115], [4.349166, 11.102545, 13.454568], [2.899322, 11.965449, 13.935634], [4.660723, 8.710998, 19.26597], [2.486082, 8.710165, 21.056514], [4.660481, 6.573317, 17.42754], [4.661331, 4.437515, 19.265611], [2.486378, 4.440352, 21.057802], [4.660044, 2.307434, 17.425152], [4.660146, 0.170253, 19.264366], [2.485634, 0.170504, 21.055469], [0.309419, 10.843054, 17.424461], [0.311712, 8.711921, 19.265812], [-1.865931, 8.710214, 21.055181], [0.310243, 6.572414, 17.429204], [0.312543, 4.437154, 19.265763], [6.836063, 4.440317, 21.056148], [0.310358, 2.308725, 17.427289], [0.309531, 0.169056, 19.264636], [6.836281, 0.170456, 21.055184], [4.661048, 10.845383, 17.42504]]}}, "run_times": ["r²SCAN+rVV10 relaxation of a free sheet in VASP, on 11×11 k-points (7 atoms): 219 s on 16 vCPUs (AMD EPYC).", "r²SCAN and HSE06 bands of a free sheet in VASP, on 18×18 k-points (7 atoms): 476 s on 16 vCPUs (Intel Xeon).", "r²SCAN bands of a free sheet with spin–orbit coupling in VASP, on 36×36 k-points, 2 runs (3 to 7 atoms): 925 to 1,358 s each on 16 vCPUs (AMD EPYC, Intel Xeon).", "r²SCAN+rVV10 relaxation of a free sheet in VASP, on 7×7 k-points (3 atoms): 397 s on 16 vCPUs (AMD EPYC).", "r²SCAN and HSE06 bands of a free sheet in VASP, on 12×12 k-points (3 atoms): 164 s on 16 vCPUs (AMD EPYC).", "r²SCAN+rVV10 search for the stack's spacing in VASP, on 3×2 k-points (123 atoms): 1,375 s on 60 vCPUs (Intel Xeon).", "r²SCAN+rVV10 relaxation of the stack in VASP, on 3×2 k-points, 2 runs (123 atoms): 1,130 to 2,507 s each on 60 vCPUs (Intel Xeon).", "r²SCAN+rVV10 energy and dipole of the stack in VASP, on 3×2 k-points (123 atoms): 730 s on 60 vCPUs (Intel Xeon).", "r²SCAN+rVV10 energy and dipole of the stack's lower sheet in VASP, on 3×2 k-points (105 atoms): 1,006 s on 60 vCPUs (Intel Xeon).", "r²SCAN+rVV10 energy and dipole of the stack's upper sheet in VASP, on 3×2 k-points (18 atoms): 430 s on 60 vCPUs (AMD EPYC)."]}